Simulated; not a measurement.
{"formula": "Sr2InPbP", "space_group": "P2_1/m", "property": "Bader charges", "method": {"name": "r²SCAN+rVV10, with Bader's analysis of the density", "program": "our DFT code", "known_error": "In our tests on over 100 crystals, our DFT code's and VASP's mean charges of an element differed by 0.01 e in the median, and by about 0.3 e at most, in perchlorates, where our DFT code's match a calculation with all the electrons."}, "notes": ["A Bader charge is not an oxidation state: in a salt it's usually smaller, and in an alloy it also counts how the atoms share the space.", "Our own script averages the atoms' charges, and gives any maximum of the density on a bond between two like atoms of a non-metal or metalloid to those atoms.", "Electrons between the atoms, as in an electride, count as an atom's unless the density has a maximum there.", "The values leave out spin–orbit coupling."], "caution": "The crystal's structure or ground state is in some doubt; see the notes after the results.", "values": {"mean_charges_e": {"Sr": 1.42, "In": 0.01, "Pb": -1.17, "P": -1.67}, "mean_basin_volumes_Å3": {"Sr": 21.9, "In": 31.2, "Pb": 50.5, "P": 37.3}}, "structure": {"cell": {"a": 7.858, "b": 4.608, "c": 9.348, "beta": 105.78}, "sites": [["Sr", "2e", 0.1694, 0.25, 0.3891], ["Sr", "2e", 0.2278, 0.25, 0.9781], ["In", "2e", 0.518, 0.25, 0.7191], ["Pb", "2e", 0.7024, 0.25, 0.3039], ["P", "2e", 0.8442, 0.25, 0.8257]], "relaxed_in": "r²SCAN+rVV10", "starting_structure": "a calculated one from the Alexandria database"}, "ground_state": {"method": "r²SCAN+rVV10", "program": "our DFT code", "energy_above_hull_meV_per_atom": 52, "magnetic_order": "none"}, "notes_on_the_results": {"notes": ["The remaining notes are on the crystal's structure and ground state.", "The ground state's bands, in r²SCAN+rVV10, touch or overlap only slightly, and that functional can close a real gap."]}, "run_times": {"this_property": ["Our DFT code, r²SCAN+rVV10 single point with Bader charges (10 atoms, 280 k-points): 30 s on 16 vCPUs (Intel Xeon)."]}}